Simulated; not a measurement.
{"formula": "Ca3Pd4Sn2", "space_group": "C2/m", "property": "orbital make-up of the electronic states", "method": {"name": "r²SCAN, with Löwdin's projections of the states", "program": "our DFT code", "known_error": "In our tests on 61 crystals, our DFT code and VASP agreed within 0.05 eV on a centre and 1 point on a share nine times in ten, but another choice of orbitals often changes a share by 10 to 60% of itself, and typically moves a centre by 0.1 eV, or by 0.3 for an early metal's d and 0.7 for a metal's p."}, "notes": ["Our DFT code projects the states on free atoms' orbitals, made orthogonal by Löwdin's method, and our own script averages over energy, so counts and shares are approximate.", "A shell's centre is the mean energy of the middle 80% of its filled states, over all its element's atoms, and its marks are the means around their 10% and 90% points. Its count includes its share of the bonds, so a formally empty shell has one too.", "Energies are from the Fermi level, and states are counted down to −12 eV, or −17 for Sn 5s and Sn 5p. A shell may have gaps between its marks, so its centre is a mean and needn't be a level. Weight in a distant band can pull a mark far out, and the centre too.", "Densities of states are of both spins, and are converged to about 5%, except beside narrow peaks and in dips. Those at the Fermi level are averaged over about 0.1 eV, so beside a steep edge they take in its tail.", "The rest of the states lies in shells that aren't named, such as most elements' outer s, or in no orbital, as between the atoms. Most metals' empty p shells aren't projected on, so their neighbours' counts and shares take in part of that weight.", "The empty d shell of Ca is projected on for the shares, and not for the counts.", "The d shell of Ca is wide enough to take in part of the neighbours' states, so its weight at the Fermi level can be too high.", "These states are calculated without spin–orbit coupling, which would split Sn 5p."], "structure": {"cell": {"a": 10.351, "b": 4.535, "c": 8.771, "beta": 97.91}, "sites": [["Ca", "2a", 0, 0, 0], ["Ca", "4i", 0.3751, 0, 0.6117], ["Pd", "4i", 0.0876, 0, 0.6325], ["Pd", "4i", 0.2731, 0, 0.9132], ["Sn", "4i", 0.3186, 0, 0.2231]], "relaxed_in": "r²SCAN", "starting_structure": "a calculated one from the Alexandria database"}, "values": {"filled_shells": {"Pd 4d": {"electrons_per_atom": 9.5, "centre_eV": -3.01, "lower_mark_eV": -4.3, "upper_mark_eV": -1.8}, "Sn 5s": {"electrons_per_atom": 1.5, "centre_eV": -7.64, "lower_mark_eV": -8.8, "upper_mark_eV": -2.0}, "Sn 5p": {"electrons_per_atom": 3.3, "centre_eV": -2.68, "lower_mark_eV": -4.9, "upper_mark_eV": -0.3}}, "states_at_the_fermi_level_per_eV_per_atom": 0.39, "mean_states_per_eV_per_atom_in_ranges_from_the_fermi_level": {"−1.5 to 0 eV": 0.45, "−0.3 to 0 eV": 0.48, "0 to 0.3 eV": 0.48, "0 to 1.5 eV": 0.42}, "shares_at_the_fermi_level_percent": {"Sn 5p": 38, "Pd 4d": 23, "Ca 3d": 20, "Sn 5s": 2, "the rest": 17}, "states_at_the_fermi_level_per_eV_per_atom_of_its_element": {"Ca 3d": 0.23, "Pd 4d": 0.21, "Sn 5s": 0.038, "Sn 5p": 0.68}}, "ground_state": {"method": "r²SCAN", "program": "our DFT code", "energy_above_hull_meV_per_atom": 48, "magnetic_order": "none"}, "notes_on_the_results": {"notes": ["Within 1.5 eV of the Fermi level the density of states, per eV and atom and averaged over about 0.1 eV, is highest (0.62) at +1.25 eV. Within 1.5 eV of the Fermi level it is lowest (0.25) at +0.70 eV."]}, "run_times": {"this_property": ["Our DFT code, r²SCAN single point with density of states, 2 runs (9 atoms, 324 k-points, 2,048-point k-mesh for the density of states): 43 to 46 s each on 16 vCPUs (AMD EPYC).", "Of these, the runs added for the analysis of the shells (methods run: r²SCAN) used 11 vCPU-minutes.", "Of these, the runs added for the analysis of the Fermi level (methods run: r²SCAN) used 12 vCPU-minutes.", "A calculation may also rest on runs that weren't added for it."]}}